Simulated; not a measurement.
{"formula": "TiCo5Ga2", "space_group": "I4/mmm", "property": "relaxed structure and formation energy", "method": {"name": "r²SCAN", "program": "dft", "known_error": "On magnetic metals in our tests, it missed measured formation enthalpies by 0.08 eV per atom and volumes by 2% on average. Its competing phases and elements may have used any of our builds. Put on one zero, their energies agreed within 0.13 meV per atom in nine of ten, but about one magnetic run in fifty ended in another state."}, "notes": ["A learned potential took the relaxation's first steps, and DFT finished it. No distortion of lower symmetry was looked for, except any that an order of spins or orbitals brings, so the crystal may be unstable against one.", "The hull is built from a list of measured and predicted phases of these elements, in the same method. Most of those were relaxed by a learned potential and then loosely by DFT, which in a few left the potential's cell as it was.", "In our tests the cohesive energies of 22 transition metals missed by 0.4 eV per atom on average, and a compound carries its elements' errors in proportion.", "The states at the Fermi level are averaged over about 0.1 eV.", "A label such as Co1 counts that element's sites, in the structure's order.", "The formation energy is relative to ω-Ti (lower in r²SCAN than its usual form), ferromagnetic fcc Co (lower in r²SCAN than its usual form) and α-Ga.", "Our list of phases has no other structure of this formula, so none was compared.", "r²SCAN puts the magnetic metals Cr, Fe and Co too low in energy beside many of their compounds, so one that has been made can seem unstable, most of all where that element is among its competing phases. In our tests, the formation energies of CoSb, Co₂P, Zr₂Co, HfCo₂, FeGe, FeSi and Cr₃Si lay about 0.1 to 0.2 eV per atom above measured ones, but those of Pt's alloys with Cr or Fe (CrPt₃, FePt, FePt₃ and Fe₃Pt) lay about as far below.", "r²SCAN can give a metal moments that are too large, or that the real one lacks, and can choose the wrong order."], "structure": {"cell": {"a": 4.091, "c": 11.455}, "sites": [["Ti", "2a", 0, 0, 0], ["Co", "2b", 0, 0, 0.5], ["Co", "8g", 0, 0.5, 0.1218], ["Ga", "4e", 0, 0, 0.2531]], "relaxed_in": "r²SCAN", "before_relaxation": {"source": "a calculated one from the Alexandria database", "space_group": "I4/mmm", "cell": {"a": 3.915, "c": 12.424}, "sites": [["Ti", "2a", 0, 0, 0], ["Co", "2b", 0, 0, 0.5], ["Co", "8g", 0, 0.5, 0.1267], ["Ga", "4e", 0, 0, 0.2511]]}}, "values": {"formation_energy_eV_per_atom": -0.205, "energy_above_hull_meV_per_atom": 97, "cohesive_energy_eV_per_atom": 4.45, "band_gap_eV": 0.0, "states_at_fermi_level_per_eV_per_atom": 0.38, "unenhanced_sommerfeld_coefficient_mJ_per_K2_per_mol_of_atoms": 0.9, "density_g_per_cm3": 8.35, "volume_Å3_per_atom": 11.98, "magnetic_order": "ferromagnetic", "kind_of_order_is_decided_in_this_method": true, "net_moment_μB_per_formula_unit": 6.99, "dimensions_of_bonding": 3, "is_polar": false, "nearest_neighbours_Å": {"Co–Co": 2.48, "Ti–Co": 2.48, "Co–Ga": 2.5}, "neighbours": {"Ti": "12 Co (8 at 2.48 and 4 at 2.89 Å) and 2 Ga at 2.90 Å", "Co1": "8 Co at 2.48 Å, 2 Ga at 2.83 Å and 4 Ti at 2.89 Å", "Co2": "2 Ti at 2.48 Å, 8 Co (2 at 2.48 and 6 at 2.79 to 2.94 Å) and 4 Ga (2 at 2.50 and 2 at 2.54 Å)", "Ga": "9 Co (4 at 2.50, 4 at 2.54 and 1 at 2.83 Å), 4 Ga at 2.89 Å and 1 Ti at 2.90 Å"}, "lowest_mixture_of_other_formulas": [{"formula": "Co2TiGa", "space_group": "Fm-3m", "share_of_atoms": 0.5, "formation_energy_eV_per_atom": -0.509, "structure_is_from": "the Materials Project"}, {"formula": "CoGa", "space_group": "Pm-3m", "share_of_atoms": 0.25, "formation_energy_eV_per_atom": -0.189, "structure_is_from": "the Materials Project"}, {"formula": "Co", "share_of_atoms": 0.25}], "energy_above_that_mixture_meV_per_atom": 97}, "run_times": {"relaxation_and_ground_state": ["The learned potential PET-OMat, first guess at the structure, which DFT may not use (8 atoms): 9 s on 4 vCPUs (Intel Xeon).", "r²SCAN single point, 3 runs (8 atoms, spin-polarised): from 32 s (100 k-points) to 50 s (392 k-points, light settings) on 4 vCPUs (Intel Xeon), summing to 2.1 min.", "r²SCAN relaxation, 5 runs (spin-polarised): from 8 s (8 atoms, 400 k-points, 8 steps) to 2.5 min (32 atoms, 120 k-points, 7 steps) on 16 vCPUs, summing to 4.2 min.", "r²SCAN single point, 16 runs: from 11 s (8 atoms, 400 k-points, light settings) to 42 s (8 atoms, 864 k-points, spin-polarised) on 4 vCPUs (Intel Xeon), summing to 7.8 min.", "r²SCAN single point, 7 runs (spin-polarised): from 11 s (16 atoms, 196 k-points, light settings) to 26 s (16 atoms, 200 k-points, light settings) on 16 vCPUs, summing to 2.4 min.", "r²SCAN single point with band energies (8 atoms, 864 k-points, bands at 187 k-points, spin-polarised): 9 s on 16 vCPUs (AMD EPYC).", "Together these used 2.5 vCPU-hours."]}}